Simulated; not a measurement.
{"material": "amorphous SiO₂/largely crystalline HfO₂ with an oxide layer of 75% Pm and 25% Ce", "family": "dipole layers between amorphous silica and largely crystalline hafnia", "design": {"dopant": "Ce", "codopant": "Pm", "share": 75}, "added_cations_1e14_per_cm2": {"Ce": 1.81, "Pm": 5.44}, "method": "Learned potentials made this structure. NEP89 quenched the two films, and PET-MAD relaxed them, and then, with every mass set to 25 u, melted the middle of the stack at 5000 K, held it at 3200 K for 4.5 ps, cooled it to 1400 K in 9 ps and then to 100 K, and relaxed it. r²SCAN in our DFT code at 500 eV (PAW, Γ point, dipole correction) then relaxed it for up to 12 steps, towards 0.12 eV/Å. Atoms tagged 0 stayed where the potentials put them, and those tagged 2 moved as one body. The undoped stacks' and crystalline oxides' values were calculated beforehand in our DFT code, with the same PAW files. A threshold shift is the vacuum step of a blank, which is the same stack with a layer of HfO₂, less this stack's. The learned potential is poor for open 4f shells, so it melted La in place of Pm, and only the DFT relaxation tells the two apart. There Pm is trivalent, with its 4f electrons held in the core, so their levels are left out of the gap.", "check_against_measurements": "This method missed its check: for six elements, differences between mean shifts were 0.32 V off, where 0.25 was allowed and predicting no change gives 0.44. That supports a large change's direction, and not its size. The other quantities are unchecked. No measured shift was compared for Ce. No measured shift was compared for Pm.", "limits": "There is no silicon channel, gate metal or fixed charge, and the layer was put at the interface by hand. The potentials have no explicit long-range electrostatics. PET-MAD's energies favour large dipoles more than r²SCAN's do, so it probably exaggerates differences between layers. The slab's free faces can set its gap. The melt's height is fixed by an assumed volume for each oxide, which the added thickness mostly repeats.", "note": "This is one small glass. Its step scatters from glass to glass by 0.6 to 1.2 V, depending on the layer, so only the mean of many is a prediction. A state's shares are as our DFT code divides it among the atoms, and another division would give other shares.", "caution": "Some of these results are doubtful; see the notes after them.", "zero_of_the_shifts": "The blank only adds HfO₂ to HfO₂, which should shift nothing, yet its vacuum step lies 0.26 ± 0.05 V from that of the stack with no layer, for an unknown cause. So the zero of these shifts is unsure by about that much, and those from the blank were mostly more negative than the measured ones.", "threshold_shift_of_all_cells_V": {"mean": -0.546, "standard_error": 0.064, "cells": 127, "mean_from_the_stack_with_no_layer": -0.279}, "r2SCAN": {"vacuum_step_hafnia_less_silica_eV": -1.236, "slab_gap_eV": 1.405, "highest_filled_state_shares": {"Si": 0.01, "O": 0.95, "Hf": 0.02, "Pm": 0.02, "Ce": 0.0}, "lowest_empty_state_shares": {"Si": 0.0, "O": 0.04, "Hf": 0.0, "Pm": 0.0, "Ce": 0.96}, "threshold_shift_V": -0.616, "largest_force_left_eV_per_angstrom": 0.499, "dopants": {"Ce": {"effective_coordination_number": 5.82, "oxygen_bond_angstrom": 2.303, "share_of_its_oxygens_on_Si": 0.31, "share_of_its_oxygens_on_Hf": 0.77}, "Pm": {"effective_coordination_number": 5.19, "oxygen_bond_angstrom": 2.372, "share_of_its_oxygens_on_Si": 0.59, "share_of_its_oxygens_on_Hf": 0.44}}, "Si_O_Si_bridges": 40, "oxygens_on_one_Si": 16, "O_O_bonds": 0}, "structure_from_the_learned_potentials": {"cell_angstrom": [10.5, 10.5, 29.0], "elements": "Si Si Si O O O O O Si O O O O O O O O O Si O Si O O O Si O O O O O Si O Si O O Si Si O Si Si Si O O O Si O O O Si O O Si O Si Si O O O O O O O O Si O O O Si Si O Si Si Hf O O Hf Hf O Hf O O O O O O Hf O Hf O Hf Hf O O Hf Hf O O O O Hf O O Hf O O O O Hf Hf Hf O Hf O O O O O Hf O O O O O Hf O Hf Hf O Hf O O O Hf O Hf O O O O O Hf O O O O O Pm O O Ce Pm O O O O Pm O O Pm O Pm Ce O O Pm", "tags": "101000110010010110110100101010110101100011110110011011010001100101011000122122212221121222221212122211121121112211112121112121221111222221211121111111111111111111111", "positions_angstrom": [[4.424, 9.128, 11.174], [5.356, 6.507, 5.652], [5.725, 1.296, 8.843], [4.18, 5.397, 5.491], [1.628, 4.806, 5.419], [1.114, 8.47, 7.586], [5.012, 1.834, 10.184], [2.664, 5.076, 12.383], [8.049, 5.33, 5.863], [6.78, 2.412, 8.316], [10.122, 10.172, 12.551], [6.089, 2.103, 5.8], [2.906, 4.525, 7.715], [5.124, 7.497, 14.914], [0.042, 10.028, 5.787], [9.232, 2.238, 12.692], [5.247, 4.425, 12.218], [6.75, 5.894, 5.058], [2.846, 5.59, 8.937], [5.839, 9.757, 11.686], [1.043, 8.726, 5.993], [4.87, 8.249, 9.807], [2.514, 9.02, 5.434], [9.442, 9.755, 8.12], [0.816, 1.815, 9.212], [4.476, 9.098, 7.338], [3.42, 10.417, 11.015], [7.927, 3.803, 6.372], [3.219, 2.69, 11.678], [8.487, 1.21, 6.569], [0.285, 4.658, 10.066], [2.39, 1.523, 9.408], [0.017, 8.71, 8.743], [7.809, 5.539, 13.724], [3.513, 2.834, 5.778], [1.13, 4.852, 12.912], [9.52, 0.951, 11.789], [0.571, 7.324, 5.333], [4.574, 1.642, 6.151], [4.758, 7.742, 8.172], [6.331, 0.719, 14.462], [10.454, 1.298, 10.459], [6.482, 10.395, 9.203], [8.026, 0.691, 11.099], [0.358, 5.767, 5.772], [0.758, 3.415, 9.216], [0.812, 9.107, 10.046], [5.62, 6.753, 7.234], [9.351, 6.058, 8.298], [1.417, 5.802, 9.732], [9.262, 4.997, 9.528], [4.083, 9.208, 5.757], [3.825, 4.905, 10.042], [8.165, 5.884, 15.3], [9.804, 0.37, 6.991], [9.602, 7.425, 9.052], [4.896, 7.964, 5.032], [0.142, 5.61, 7.393], [4.504, 1.344, 7.756], [7.881, 8.526, 11.016], [0.04, 8.338, 16.778], [0.369, 1.413, 7.696], [4.37, 0.25, 5.333], [3.822, 4.296, 11.559], [9.456, 5.36, 5.037], [8.248, 7.528, 15.259], [3.315, 7.041, 8.338], [3.472, 1.489, 10.585], [7.163, 9.902, 10.655], [8.207, 6.273, 7.184], [3.06, 4.377, 6.092], [7.349, 2.369, 6.78], [4.866, 5.802, 16.102], [9.943, 5.266, 23.911], [6.446, 8.073, 23.967], [8.154, 0.433, 19.71], [1.196, 9.224, 23.536], [9.945, 0.016, 23.912], [8.193, 3.973, 23.54], [1.369, 8.563, 19.45], [1.195, 7.754, 22.145], [1.193, 5.229, 21.953], [2.943, 5.266, 23.907], [4.784, 3.772, 16.186], [6.473, 1.387, 20.389], [2.945, 1.39, 22.437], [2.808, 1.07, 20.212], [8.196, 9.223, 23.54], [6.441, 2.823, 23.968], [6.444, 1.387, 22.442], [1.194, 3.974, 23.535], [8.192, 2.502, 22.154], [3.228, 3.998, 19.528], [2.945, 6.64, 22.437], [8.022, 5.406, 19.572], [4.703, 10.479, 21.954], [10.014, 0.54, 15.981], [2.945, 8.076, 23.962], [4.7, 5.23, 21.955], [4.695, 3.974, 23.538], [2.058, 2.812, 16.638], [2.948, 6.439, 20.278], [0.993, 10.483, 19.849], [8.195, 7.753, 22.151], [1.273, 6.266, 18.136], [8.338, 1.453, 18.03], [8.194, 5.226, 21.957], [1.194, 10.05, 16.145], [10.136, 7.636, 18.638], [2.698, 2.347, 18.447], [4.697, 7.754, 22.149], [9.942, 1.388, 22.44], [8.326, 6.918, 18.36], [9.992, 1.221, 20.366], [0.834, 3.345, 18.96], [3.01, 8.71, 16.691], [8.194, 10.477, 21.958], [2.997, 7.788, 18.488], [6.444, 5.264, 23.914], [10.016, 6.123, 20.202], [4.59, 1.59, 18.218], [0.592, 6.341, 13.326], [1.193, 10.479, 21.953], [3.679, 8.912, 14.654], [9.948, 8.075, 23.963], [4.977, 0.189, 19.638], [4.698, 9.224, 23.538], [1.192, 2.503, 22.146], [1.368, 5.041, 19.792], [4.451, 6.326, 18.002], [9.54, 9.489, 19.165], [6.397, 6.452, 20.353], [6.446, 6.637, 22.441], [4.695, 2.504, 22.148], [9.944, 6.638, 22.439], [6.445, 0.014, 23.916], [2.946, 0.016, 23.906], [6.656, 9.898, 18.778], [2.942, 2.826, 23.961], [6.181, 4.162, 19.209], [4.749, 5.378, 19.848], [1.493, 0.572, 17.98], [9.945, 2.825, 23.965], [4.096, 8.96, 19.485], [1.196, 3.87, 14.172], [4.902, 10.44, 14.541], [7.418, 3.543, 12.434], [2.932, 5.866, 15.477], [3.727, 8.396, 12.464], [6.531, 2.896, 17.466], [3.191, 2.631, 14.686], [6.733, 1.244, 15.974], [1.611, 8.51, 14.557], [9.576, 5.218, 15.818], [7.414, 10.01, 14.244], [10.132, 2.869, 16.915], [0.176, 4.425, 11.648], [2.447, 0.403, 14.906], [8.171, 9.723, 16.523], [6.165, 2.013, 13.544], [1.023, 8.515, 12.152], [0.985, 6.495, 15.55], [8.516, 4.039, 18.231], [6.888, 5.334, 16.176], [7.098, 7.928, 13.198]]}, "structure_after_r2SCAN": {"cell_angstrom": [10.5, 10.5, 29.0], "elements": "Si Si Si O O O O O Si O O O O O O O O O Si O Si O O O Si O O O O O Si O Si O O Si Si O Si Si Si O O O Si O O O Si O O Si O Si Si O O O O O O O O Si O O O Si Si O Si Si Hf O O Hf Hf O Hf O O O O O O Hf O Hf O Hf Hf O O Hf Hf O O O O Hf O O Hf O O O O Hf Hf Hf O Hf O O O O O Hf O O O O O Hf O Hf Hf O Hf O O O Hf O Hf O O O O O Hf O O O O O Pm O O Ce Pm O O O O Pm O O Pm O Pm Ce O O Pm", "tags": "101000110010010110110100101010110101100011110110011011010001100101011000122122212221121222221212122211121121112211112121112121221111222221211121111111111111111111111", "positions_angstrom": [[4.519, 9.1, 11.111], [5.356, 6.507, 5.652], [5.723, 1.311, 8.839], [4.18, 5.397, 5.491], [1.628, 4.806, 5.419], [1.114, 8.47, 7.586], [5.005, 1.867, 10.166], [2.798, 5.143, 12.28], [8.049, 5.33, 5.863], [6.78, 2.412, 8.316], [10.159, 10.188, 12.505], [6.089, 2.103, 5.8], [2.906, 4.525, 7.715], [5.668, 7.445, 14.38], [0.042, 10.028, 5.787], [9.228, 2.27, 12.701], [5.275, 4.287, 12.21], [6.75, 5.894, 5.058], [2.877, 5.587, 8.923], [5.928, 9.672, 11.688], [1.043, 8.726, 5.993], [4.958, 8.225, 9.767], [2.514, 9.02, 5.434], [9.442, 9.755, 8.12], [0.808, 1.811, 9.213], [4.476, 9.098, 7.338], [3.518, 10.403, 10.991], [7.927, 3.803, 6.372], [3.208, 2.71, 11.629], [8.487, 1.21, 6.569], [0.324, 4.658, 10.065], [2.368, 1.458, 9.423], [0.017, 8.71, 8.743], [8.06, 5.555, 13.6], [3.513, 2.834, 5.778], [1.269, 4.998, 12.835], [9.518, 0.982, 11.791], [0.571, 7.324, 5.333], [4.574, 1.642, 6.151], [4.758, 7.742, 8.172], [6.49, 0.671, 14.423], [10.412, 1.34, 10.448], [6.477, 10.415, 9.204], [8.013, 0.738, 11.121], [0.358, 5.767, 5.772], [0.801, 3.412, 9.222], [0.847, 9.16, 10.0], [5.62, 6.753, 7.234], [9.351, 6.058, 8.298], [1.467, 5.794, 9.732], [9.301, 4.996, 9.533], [4.083, 9.208, 5.757], [3.937, 4.904, 9.966], [8.566, 6.01, 15.108], [9.804, 0.37, 6.991], [9.625, 7.417, 9.054], [4.896, 7.964, 5.032], [0.142, 5.61, 7.393], [4.504, 1.344, 7.756], [8.009, 8.589, 10.886], [0.397, 8.739, 16.514], [0.369, 1.413, 7.696], [4.37, 0.25, 5.333], [3.889, 4.285, 11.459], [9.456, 5.36, 5.037], [8.84, 7.616, 14.966], [3.315, 7.041, 8.338], [3.48, 1.477, 10.564], [7.215, 9.935, 10.619], [8.207, 6.273, 7.184], [3.06, 4.377, 6.092], [7.349, 2.369, 6.78], [5.294, 5.944, 15.72], [10.49, 5.594, 23.532], [6.993, 8.401, 23.587], [8.719, 0.782, 19.359], [1.744, 9.552, 23.156], [10.492, 0.344, 23.533], [8.741, 4.302, 23.161], [1.907, 8.874, 19.108], [1.742, 8.082, 21.766], [1.74, 5.558, 21.574], [3.491, 5.595, 23.528], [5.23, 4.002, 15.595], [7.029, 1.73, 19.998], [3.492, 1.719, 22.058], [3.356, 1.368, 19.843], [8.744, 9.551, 23.161], [6.989, 3.152, 23.588], [6.991, 1.715, 22.063], [1.741, 4.302, 23.156], [8.739, 2.831, 21.774], [3.74, 4.316, 19.182], [3.493, 6.968, 22.058], [8.542, 5.677, 19.224], [5.25, 10.808, 21.575], [10.532, 0.929, 15.625], [3.493, 8.405, 23.583], [5.247, 5.559, 21.576], [5.242, 4.302, 23.158], [2.604, 3.056, 16.295], [3.476, 6.762, 19.903], [1.522, 10.79, 19.488], [8.742, 8.081, 21.772], [1.724, 6.59, 17.764], [8.932, 1.727, 17.621], [8.741, 5.555, 21.578], [1.705, 10.404, 15.777], [10.619, 7.979, 18.373], [3.214, 2.653, 18.108], [5.244, 8.083, 21.77], [10.49, 1.716, 22.06], [8.875, 7.159, 18.005], [10.545, 1.579, 19.99], [1.355, 3.684, 18.553], [3.322, 9.017, 16.396], [8.741, 10.806, 21.578], [3.505, 8.078, 18.136], [6.991, 5.592, 23.535], [10.54, 6.427, 19.864], [5.136, 1.948, 17.882], [0.802, 6.549, 13.131], [1.74, 10.808, 21.574], [4.007, 8.692, 14.419], [10.495, 8.404, 23.584], [5.533, 0.506, 19.257], [5.246, 9.552, 23.158], [1.74, 2.831, 21.767], [1.89, 5.353, 19.416], [4.913, 6.573, 17.611], [10.053, 9.787, 18.964], [6.933, 6.76, 19.967], [6.993, 6.966, 22.062], [5.242, 2.833, 21.768], [10.491, 6.967, 22.06], [6.992, 0.342, 23.537], [3.493, 0.345, 23.526], [7.232, 10.262, 18.384], [3.49, 3.154, 23.582], [6.69, 4.438, 18.885], [5.276, 5.689, 19.469], [2.001, 0.898, 17.638], [10.492, 3.154, 23.585], [4.678, 9.279, 19.008], [1.399, 4.106, 14.156], [5.273, 10.164, 14.773], [7.401, 3.514, 12.671], [3.354, 6.551, 15.189], [3.747, 8.332, 12.314], [7.109, 3.14, 17.202], [3.59, 2.828, 14.285], [7.157, 1.444, 15.734], [1.85, 8.755, 14.336], [9.964, 5.309, 15.586], [7.704, 10.125, 14.088], [10.744, 3.156, 16.505], [0.274, 4.458, 11.658], [2.858, 0.692, 14.437], [8.737, 10.161, 16.193], [5.991, 1.878, 13.471], [1.202, 8.676, 12.065], [1.197, 6.862, 15.341], [9.004, 4.247, 17.922], [7.317, 5.563, 16.073], [7.552, 8.066, 13.084]]}, "notes_on_the_results": {"known_limit": "Where our DFT code holds a lanthanide's 4f shell in the core, it uses pslibrary's PAW files with an added f projector. That projector was set by agreement with VASP, so a repeat in VASP isn't wholly independent. "}, "run_times": ["melt and quench of 2 cells with the learned potential PET-MAD, 64 runs (165 atoms): 2,588 to 6,067 s each on 4 vCPUs (AMD EPYC, Intel Xeon).", "r²SCAN relaxation in our DFT code, 128 runs (165 atoms): 529 to 2,604 s each on 16 vCPUs (AMD EPYC, Intel Xeon).", "HSE06 single point in our DFT code, 4 runs (165 atoms): 817 to 1,322 s each on 16 vCPUs (AMD EPYC, Intel Xeon)."]}